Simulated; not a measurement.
{"formula": "TiTe", "space_group": "I4_1md", "property": "Bader charges", "method": {"name": "r²SCAN, with Bader's analysis of the density", "program": "our DFT code", "known_error": "In our tests on over 100 crystals, our DFT code's and VASP's mean charges of an element differed by 0.01 e in the median, and by about 0.3 e at most, in perchlorates, where our DFT code's match a calculation with all the electrons."}, "notes": ["A Bader charge is not an oxidation state: in a salt it's usually smaller, and in an alloy it also counts how the atoms share the space.", "Our own script averages the atoms' charges, and gives any maximum of the density on a bond between two like atoms of a non-metal or metalloid to those atoms.", "Electrons between the atoms, as in an electride, count as an atom's unless the density has a maximum there.", "The values leave out spin–orbit coupling."], "caution": "The crystal's structure or ground state is in some doubt; see the notes after the results.", "values": {"mean_charges_e": {"Ti": 1.22, "Te": -1.22}, "mean_basin_volumes_Å3": {"Ti": 12.7, "Te": 29.7}}, "structure": {"cell": {"a": 3.655, "c": 12.702}, "sites": [["Ti", "4a", 0, 0, 0], ["Te", "4a", 0, 0, 0.4161]], "relaxed_in": "r²SCAN", "starting_structure": "a calculated one from the Alexandria database"}, "ground_state": {"method": "r²SCAN", "program": "our DFT code", "energy_above_hull_meV_per_atom": 114, "magnetic_order": "none"}, "notes_on_the_results": {"notes": ["The remaining notes are on the crystal's structure and ground state.", "Another structure of this formula, one built by analogy with a form of ZrTe, in space group Pnma, lies 72 meV per atom below the crystal.", "The ground state's bands, in r²SCAN, touch or overlap only slightly, and that functional can close a real gap."]}, "run_times": {"this_property": ["Our DFT code, r²SCAN single point with Bader charges (4 atoms, 2,700 k-points): 24 s on 4 vCPUs (AMD EPYC)."]}}